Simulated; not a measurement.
{"fragment": "CN", "formula": "CN", "face": "Mo(111)", "about": "Part of a network of reactions for the thermal atomic layer deposition of Mo on itself. The slab was cut from the crystal at rev-vdW-DF2's lattice (a = 3.149 Å), and is 9.7 Å thick, with its lowest 50% of atoms held. In rev-vdW-DF2 its surface energy is 8% above that of the lowest face that was tried, (110). In rev-vdW-DF2's tests of this slab with Cl, CO and an adatom, a finer k-mesh than the energies' moved an energy of adsorption by up to 0.03 eV (1.5%), a wider cell (where the site was the same) by 0.010 eV (0.6%), and more held layers by 0.06 eV (3.7%), where the percentages are of those energies' mean size.", "method": "Plane-wave PAW DFT. rev-vdW-DF2 made the structures and vibrations, from starts that learned potentials proposed, and r²SCAN+rVV10, optB88-vdW and RPBE are single points on those structures. optB88-vdW is close kin to rev-vdW-DF2, so their agreement shows little, and RPBE has no dispersion, so it binds large fragments too weakly. A star marks what is adsorbed. Each fragment is alone in its cell on a clean face, where a film that grows is crowded and rough. Energies are electronic, with no zero-point energy unless they say so. The slab is Mo84, with its lowest 42 atoms held, in a cell of 1.20 nm² by 25 Å, with a dipole correction. Its k-mesh is 2×2 shifted for structures and 3×3 shifted for energies, which are extrapolated from a Gaussian smearing of 0.2 eV. Each energy had a search for lower electronic states. rev-vdW-DF2's also tested for a magnet, and the other methods have spin only where it found one. Free molecules and solids were relaxed in rev-vdW-DF2 too, in cells and meshes of their own, and each method has one cutoff for them and the slab. Atoms count as bonded within 1.22 times the sum of their covalent radii plus 0.1 Å, and hollows of different stacking aren't told apart. Wavenumbers are with the slab held still, so by the reduced mass the stretch of a bond to one of its atoms is too low, by up to about half where that atom is much the lighter.", "search": "The learned potential PET-MAD relaxed 40 starts, which were made by docking it at random sites. It then tried 16 changes to the lowest. Another learned potential relaxed 48 more starts. DFT relaxed 3 of the proposed structures.", "known_errors": ["Against 9 binding energies of H, O and small molecules on Ru, Rh and Ir, derived from measurements, the mean absolute error was 0.33 eV (29% of the mean size) in rev-vdW-DF2, 0.49 (43%) in r²SCAN+rVV10, 0.33 (29%) in optB88-vdW and 0.29 (25%) in RPBE. In rev-vdW-DF2, all of them were too strong. RPBE's error is mostly that of NH₃ and two alkanes, which it binds too weakly or not at all. In rev-vdW-DF2, 7 differences between them of over 0.2 eV (0.61 on average) were 25% off, and 100% had the right sign. So rev-vdW-DF2 missed our pass mark (0.2 eV and 25%, with differences under 50% off and 85% right in sign). Trends between faces are barely tested. No measured case had a halogen, a precursor or a large ligand, or was on Mo or a compound.", "A random 75 early fragments were searched again, about three times as hard and from another seed. In rev-vdW-DF2 that found a state over 0.1 eV lower (3% of a mean formation energy) in 6 of them, by at most 0.8 eV. The larger ones among them had had about 50 to 65 starts on PET-MAD, where later ones have 112."], "formation_energy_eV": {"reaction": "CH4(g) + NH3(g) → CN* + 3.5 H2(g)", "rev-vdW-DF2": 0.59, "r²SCAN+rVV10": 0.77, "optB88-vdW": 0.66, "RPBE": 1.39, "range": "0.80 eV, 94% of their mean size (0.18 eV without RPBE)", "signs": "agree"}, "in_rev-vdW-DF2": {"bonded": "C to 4 Mo; N to 4 Mo", "bonds_to_the_slab_Å": {"C1–Mo(s)": [2.16, 2.2, 2.28, 2.31], "N2–Mo(s)": [2.2, 2.23, 2.25, 2.29]}, "own_bonds_Å": {"C1–N2": 1.37}, "bader_charge_e": -1.6, "bader_charges_e": {"C1": -0.34, "N2": -1.26}, "work_function_eV": {"clean": 4.27, "with_it": 4.31}, "d_band_centre_of_the_bonded_atoms_when_clean_eV": -0.16, "largest_move_of_a_slab_atom_Å": 0.15, "wavenumbers_cm-1": "307 312 355 385 470 1049", "poses_and_their_eV_above_it_on_the_structures_mesh": [["C to 4 Mo; N to 4 Mo", 0.0], ["C to 2 Mo; N to 2 Mo", 0.32]], "structure_Å": "C1 0.00 0.00 0.53; N2 -1.30 -0.41 0.54; Mo(s) -0.51 -0.58 -1.53; Mo(s) 1.22 1.51 -0.67; Mo(s) -1.33 1.82 0.02; Mo(s) 1.86 -0.99 0.05; Mo(s) -3.15 -0.01 -0.68; Mo(s) -2.11 -2.38 0.02"}, "run_times": ["a search for a fragment's poses with the learned potential PET-MAD (86 atoms): 152 s on 16 vCPUs (Intel Xeon).", "relaxations with a learned potential, and not DFT (86 atoms): 5 s on one shared H100.", "rev-vdW-DF2 relaxation of a slab, 4 runs (84 to 86 atoms): 71 to 354 s each on 16 vCPUs (Intel Xeon).", "rev-vdW-DF2 single point on a slab, with a search for lower electronic states, 3 runs (84 to 86 atoms): 55 to 1,203 s each on 16 vCPUs (AMD EPYC, Intel Xeon).", "r²SCAN+rVV10 single point on a slab, with a search for lower electronic states, 2 runs (84 to 86 atoms): 183 to 279 s each on 16 vCPUs (AMD EPYC).", "optB88-vdW single point on a slab, with a search for lower electronic states, 2 runs (84 to 86 atoms): 81 to 96 s each on 16 vCPUs (AMD EPYC, Intel Xeon).", "RPBE single point on a slab, with a search for lower electronic states, 2 runs (84 to 86 atoms): 78 to 168 s each on 16 vCPUs (AMD EPYC, Intel Xeon).", "rev-vdW-DF2 force constants of an adsorbate by finite differences in the DFT code (86 atoms): 214 s on 16 vCPUs (AMD EPYC)."]}